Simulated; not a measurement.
{"fragment": "AlH(CH3)2", "formula": "AlC2H7", "face": "Ni₂Al₃(10-11)", "about": "Part of a network of reactions for the thermal atomic layer deposition of Ni2Al3 on itself. The slab was cut from the crystal at rev-vdW-DF2's lattice (a = 4.023, c = 4.895 Å), and is 8.5 Å thick, with its lowest 56% of atoms held and Al outermost. In rev-vdW-DF2 it had the lowest surface energy of 27 endings of 9 low-index faces that aren't polar, each in its smallest cell, at chemical potentials midway between those of the film's equilibria with its two neighbouring solids. In rev-vdW-DF2's tests of this slab with Cl, CO and an adatom, a finer k-mesh than the energies' moved an energy of adsorption by up to 0.01 eV (0.9%), a wider cell (where the site was the same) by 0.01 eV (0.9%), and more held layers by 0.04 eV (2.9%), where the percentages are of those energies' mean size.", "method": "Plane-wave PAW DFT. rev-vdW-DF2 made the structures and vibrations, from starts that learned potentials proposed, and r²SCAN+rVV10, optB88-vdW and RPBE are single points on those structures. optB88-vdW is close kin to rev-vdW-DF2, so their agreement shows little, and RPBE has no dispersion, so it binds large fragments too weakly. A star marks what is adsorbed. Each fragment is alone in its cell on a clean face, where a film that grows is crowded and rough. Energies are electronic, with no zero-point energy unless they say so. The slab is Al60Ni30, with its lowest 50 atoms held, in a cell of 1.21 nm² by 25 Å, with a dipole correction. Its k-mesh is 2×2 shifted for structures and 3×3 for energies, which are extrapolated from a Gaussian smearing of 0.2 eV. Each energy had a search for lower electronic states. rev-vdW-DF2's also tested for a magnet, and the other methods have spin only where it found one. Free molecules and solids were relaxed in rev-vdW-DF2 too, in cells and meshes of their own, and each method has one cutoff for them and the slab. Atoms count as bonded within 1.22 times the sum of their covalent radii plus 0.1 Å, and hollows of different stacking aren't told apart. Wavenumbers are with the slab held still, so by the reduced mass the stretch of a bond to one of its atoms is too low, by up to about half where that atom is much the lighter.", "search": "The learned potential PET-MAD relaxed 112 starts, which were made by bringing the free molecule down onto the face, and as that could put its centre on the slab, 48 more that were docked. It then tried 64 changes to the lowest. Another learned potential relaxed 144 more starts. DFT relaxed 5 of the proposed structures.", "known_errors": ["Against 9 binding energies of H, O and small molecules on Ru, Rh and Ir, derived from measurements, the mean absolute error was 0.33 eV (29% of the mean size) in rev-vdW-DF2, 0.49 (43%) in r²SCAN+rVV10, 0.33 (29%) in optB88-vdW and 0.29 (25%) in RPBE. In rev-vdW-DF2, all of them were too strong. RPBE's error is mostly that of NH₃ and two alkanes, which it binds too weakly or not at all. In rev-vdW-DF2, 7 differences between them of over 0.2 eV (0.61 on average) were 25% off, and 100% had the right sign. So rev-vdW-DF2 missed our pass mark (0.2 eV and 25%, with differences under 50% off and 85% right in sign). Trends between faces are barely tested. No measured case had a halogen, a precursor or a large ligand, or was on Mo or a compound.", "In all 26 whole reactions that were checked against tabulated enthalpies (of metal halides, carbonyls and RuO₄), all four methods put the way from the gaseous precursor to the film too far uphill, by a mean 1.6 to 1.9 eV a molecule (47% to 57% of the mean size). Their spread doesn't show this error, and how it's shared among the steps is unknown.", "A random 75 early fragments were searched again, about three times as hard and from another seed. In rev-vdW-DF2 that found a state over 0.1 eV lower (3% of a mean formation energy) in 6 of them, by at most 0.8 eV. The larger ones among them had had about 50 to 65 starts on PET-MAD, where later ones have 112."], "first_starts_that_became_something_else_on_PET-MAD": {"AlH(CH3)* + CH3*": 1}, "adsorption_energy_eV": {"reaction": "AlH(CH3)2(g) → AlH(CH3)2*", "rev-vdW-DF2": -1.83, "r²SCAN+rVV10": -1.94, "optB88-vdW": -1.9, "RPBE": -1.33, "range": "0.61 eV, 35% of their mean size (0.11 eV without RPBE)", "signs": "agree"}, "formation_energy_eV": {"reaction": "Al(solid) + 2 CH4(g) → AlH(CH3)2* + 0.5 H2(g)", "rev-vdW-DF2": -0.04, "r²SCAN+rVV10": 0.01, "optB88-vdW": -0.29, "RPBE": 0.48, "range": "0.77 eV, 376% of their mean size (0.30 eV without RPBE)", "signs": "differ, but only by RPBE's"}, "desorption": {"about": "Whole, by detailed balance with an ideal gas, assuming that every collision sticks with no barrier, on 15 sites a nm². It may react sooner. The adsorbate's atoms vibrate harmonically on a rigid slab, with imaginary modes and those under 50 cm⁻¹ raised to that, which understates the entropy of what is loosely bound.", "°C": [200, 300, 400], "rev-vdW-DF2_zero_point_change_on_adsorbing_eV": 0.04, "free_energy_of_adsorption_at_10_Pa_eV": {"rev-vdW-DF2": [-0.53, -0.27, -0.02], "r²SCAN+rVV10": [-0.65, -0.39, -0.13], "optB88-vdW": [-0.6, -0.34, -0.09], "RPBE": [-0.03, 0.22, 0.48]}, "log10_rate_constant_per_s": {"rev-vdW-DF2": [-1.6, 1.6, 3.8], "r²SCAN+rVV10": [-2.9, 0.6, 2.9], "optB88-vdW": [-2.4, 1.0, 3.3], "RPBE": [3.7, 5.9, 7.5], "range": [6.6, 5.3, 4.6], "range_without_RPBE": [1.3, 1.0, 0.9]}}, "in_rev-vdW-DF2": {"bonded": "Al to 2 Al; H to 1 Al", "bonds_to_the_slab_Å": {"Al1–Al(s)": [2.65, 3.02], "H10–Al(s)": [1.69]}, "own_bonds_Å": {"Al1–C2": 1.98, "Al1–C6": 1.98, "Al1–H10": 1.82}, "bader_charge_e": -0.32, "bader_charges_e": {"Al1": 2.01, "C2": -0.7, "C6": -0.7}, "work_function_eV": {"clean": 3.87, "with_it": 4.26}, "largest_move_of_a_slab_atom_Å": 0.37, "wavenumbers_cm-1": "42 64 70 99 109 116 126 168 215 507 538 571 617 634 654 693 966 1164 1170 1392 1395 1397 1404 1542 2909 2911 2978 2982 2987 2988", "poses_and_their_eV_above_it_on_the_structures_mesh": [["Al to 2 Al; H to 1 Al", 0.0], ["Al to 4 Al; H to 1 Al", 0.07], ["Al to 4 Al; C to 1 Al; H to 1 Al", 0.11], ["Al to 4 Al and 1 Ni; C to 1 Al; H to 1 Al", 0.11]], "structure_Å": "Al1 0.00 0.00 2.62; C2 0.43 -1.68 3.58; H3 -0.28 -1.85 4.41; H4 1.44 -1.64 4.01; H5 0.39 -2.58 2.93; C6 -0.32 1.66 3.64; H7 0.62 2.03 4.08; H8 -1.02 1.49 4.48; H9 -0.74 2.48 3.03; H10 -1.63 -0.32 1.88; Al(s) -1.75 -0.52 0.21; Al(s) 1.06 0.22 0.21"}, "run_times": ["a search for a fragment's poses with the learned potential PET-MAD (100 atoms): 1,466 s on 16 vCPUs (Intel Xeon).", "relaxations with a learned potential, and not DFT (100 atoms): 34 s on one shared H100.", "rev-vdW-DF2 relaxation of a slab, 6 runs (90 to 100 atoms): 31 to 300 s each on 16 vCPUs (AMD EPYC, Intel Xeon).", "rev-vdW-DF2 single point on a slab, with a search for lower electronic states, 4 runs (90 to 100 atoms): 43 to 650 s each on 16 vCPUs (AMD EPYC, Intel Xeon).", "r²SCAN+rVV10 single point on a slab, with a search for lower electronic states, 2 runs (90 to 100 atoms): 135 to 349 s each on 16 vCPUs (AMD EPYC, Intel Xeon).", "optB88-vdW single point on a slab, with a search for lower electronic states, 2 runs (90 to 100 atoms): 32 to 83 s each on 16 vCPUs (AMD EPYC, Intel Xeon).", "RPBE single point on a slab, with a search for lower electronic states, 2 runs (90 to 100 atoms): 42 to 116 s each on 16 vCPUs (AMD EPYC, Intel Xeon).", "rev-vdW-DF2 force constants of an adsorbate by finite differences in the DFT code, 2 runs (100 atoms): 462 to 927 s each on 16 vCPUs (AMD EPYC, Intel Xeon)."]}